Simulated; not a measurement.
{"formula": "PbBi2S4", "space_group": "Pnma", "property": "the elastic constants, and the bulk, shear and Young's moduli, in a hybrid", "method": {"name": "small strains in a hybrid, starting from the crystal as relaxed in r²SCAN0", "program": "dft", "run_in": "r²SCAN0", "as_run": ["The DFT code strained the relaxed crystal in r²SCAN0. Its stresses are corrected for a coarse k-mesh by runs of r²SCAN."], "by_quantity": ["bulk modulus: r²SCAN0, Hill's mean"], "in_general": "The crystal is strained slightly along each independent direction, in the hybrid that relaxed it and its own magnetic order. Each cell's atoms are relaxed on a coarse k-mesh, and r²SCAN's change of stress on a fine one corrects for that, except in a magnetic or correlated insulator, or where a strain nearly closes r²SCAN's gap. The moduli are Hill's means at 0 K. The DFT code relaxes the crystal and each strained cell's atoms, and gives the stresses. Our own scripts combine them and fit the constants."}, "notes": ["The DFT code strained the relaxed crystal in r²SCAN0. Its stresses are corrected for a coarse k-mesh by runs of r²SCAN."], "caution": "Some of these results are doubtful; see the notes after them.", "values": {"bulk_modulus_in_GPa": 29, "shear_modulus_in_GPa": 20, "Young's_modulus_in_GPa": 49}, "structure": {"cell": {"a": 12.205, "b": 4.033, "c": 14.707}, "sites": [["Pb", "4c", 0.2284, 0.25, 0.1653], ["Bi", "4c", 0.0757, 0.25, 0.8976], ["Bi", "4c", 0.0716, 0.25, 0.3902], ["S", "4c", 0.0062, 0.25, 0.213], ["S", "4c", 0.0708, 0.25, 0.587], ["S", "4c", 0.2744, 0.25, 0.8063], ["S", "4c", 0.3622, 0.25, 0.5214]], "relaxed_in": "r²SCAN0", "starting_structure": "a measured one from the Crystallography Open Database"}, "notes_on_the_results": {"notes": ["Elastic constants in GPa (atoms relaxed under strains of about 1%, x along a and y in the plane of a and b): C₁₁ = 35.1, C₁₂ = 18.1, C₁₃ = −1.2, C₂₂ = 99.4, C₂₃ = 33.9, C₃₃ = 72.9, C₄₄ = 31.0, C₅₅ = 12.2, C₆₆ = 14.5.", "A polycrystal, by Hill's mean: bulk modulus 28.8 GPa, shear modulus 19.9 GPa, Young's modulus 48.6 GPa, Poisson's ratio 0.22. The crystal is so anisotropic that the mean is only a rough guide, since Reuss's and Voigt's bounds put the bulk modulus between 23.2 and 34.3 GPa.", "Held at r²SCAN0's lattice and not its own, and with its atoms relaxed, r²SCAN gives a bulk modulus of 35.0 GPa and a shear modulus of 20.2 GPa."]}, "run_times": {"this_calculation": ["r²SCAN relaxation in a fixed cell for the elastic constants, 7 runs (28 atoms, 24 k-points): from 28 s (7 steps) to 92 s (9 steps) on 16 vCPUs, summing to 5.7 min.", "r²SCAN0 relaxation in a fixed cell for the elastic constants, 6 runs (28 atoms, 6 k-points): from 56 s (7 steps) to 3.3 min (9 steps) on 16 vCPUs, summing to 11 min.", "r²SCAN single point for the elastic constants, 12 runs (28 atoms): from 10 s (6 k-points) to 29 s (24 k-points) on 4 vCPUs (AMD EPYC), summing to 3.8 min.", "Together these used 4.8 vCPU-hours."]}}